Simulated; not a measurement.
{"formula": "Ti2NiGe2", "space_group": "C2/m", "property": "Bader charges", "method": {"name": "r²SCAN, with Bader's analysis of the density", "program": "our DFT code", "known_error": "In our tests on over 100 crystals, our DFT code's and VASP's mean charges of an element differed by 0.01 e in the median, and by about 0.3 e at most, in perchlorates, where our DFT code's match a calculation with all the electrons."}, "notes": ["Sites are numbered by element in the order of the structure's list, and are given only where an element's atoms differ by 0.05 e or more.", "A Bader charge is not an oxidation state: in a salt it's usually smaller, and in an alloy it also counts how the atoms share the space.", "Our own script averages the atoms' charges, and gives any maximum of the density on a bond between two like atoms of a non-metal or metalloid to those atoms.", "Electrons between the atoms, as in an electride, count as an atom's unless the density has a maximum there."], "caution": "The crystal's structure or ground state is in some doubt; see the notes after the results.", "structure": {"cell": {"a": 9.417, "b": 3.834, "c": 9.158, "beta": 116.83}, "sites": [["Ti", "4i", 0.0018, 0, 0.1729], ["Ti", "4i", 0.179, 0, 0.6045], ["Ni", "4i", 0.2875, 0, 0.1613], ["Ge", "4i", 0.3503, 0, 0.9344], ["Ge", "4i", 0.4613, 0, 0.6166]], "relaxed_in": "r²SCAN", "starting_structure": "a calculated one from the Alexandria database"}, "values": {"mean_charges_e": {"Ti": 1.34, "Ni": -0.75, "Ge": -0.96}, "charges_of_unlike_sites_e": {"Ti1": 1.37, "Ti2": 1.31, "Ge1": -0.64, "Ge2": -1.28}, "mean_basin_volumes_Å3": {"Ti": 11.0, "Ni": 14.1, "Ge": 18.8}}, "ground_state": {"method": "r²SCAN", "program": "our DFT code", "energy_above_hull_meV_per_atom": 84, "magnetic_order": "ferromagnetic", "kind_of_order_is_decided_in_this_method": false}, "notes_on_the_results": {"notes": ["The remaining notes are on the crystal's structure and ground state.", "The magnetic order is undecided, since the lowest states are too close to rank with confidence. DFT often gives a metal weak moments that the real one lacks, so this one's may not be real."]}, "run_times": {"this_property": ["Our DFT code, r²SCAN single point with Bader charges (10 atoms, 675 k-points, spin-polarised): 82 s on 16 vCPUs (Intel Xeon)."]}}